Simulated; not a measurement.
{"formula": "C8H12CuN6O6", "space_group": "P-1", "property": "magnetic ground state among collinear orders", "method": {"name": "r²SCAN+rVV10", "program": "dft", "known_error": "On insulators without a U in our tests, it told rightly whether a magnet has a net moment or is an antiferromagnet in 124 of 135, missed measured ordered moments by 0.4 μB on average, and gave an order to 9 of 22 that really have none. Its competing phases and elements may have used any of our builds. Put on one zero, their energies agreed within 0.13 meV per atom in nine of ten, but about one magnetic run in fifty ended in another state."}, "notes": ["The moments are spins alone, and a site's is that within a sphere whose radius is about 0.4 of its atom's shortest bond.", "A label such as N2 counts that element's sites, in the structure's order.", "Without a U, the gap in r²SCAN+rVV10 of a compound with moments on an open d shell can be several times too narrow."], "caution": "Some of these results are doubtful; see the notes after them.", "structure": {"cell": {"a": 5.032, "b": 6.765, "c": 9.776, "alpha": 75.54, "beta": 82.21, "gamma": 79.06}, "sites": [["Cu", "1a", 0, 0, 0], ["C", "2i", 0.0335, 0.4274, 0.293], ["C", "2i", 0.0546, 0.6271, 0.2095], ["C", "2i", 0.2199, 0.7619, 0.2418], ["C", "2i", 0.4876, 0.8125, 0.4069], ["O", "2i", 0.252, 0.388, 0.9326], ["O", "2i", 0.3534, 0.6779, 0.3552], ["O", "2i", 0.3784, 0.7963, 0.8757], ["N", "2i", 0.008, 0.2634, 0.3597], ["N", "2i", 0.0924, 0.2879, 0.8994], ["N", "2i", 0.2168, 0.9435, 0.1608], ["H", "2i", 0.3315, 0.0368, 0.1852], ["H", "2i", 0.3077, 0.6834, 0.8561], ["H", "2i", 0.3342, 0.9331, 0.4392], ["H", "2i", 0.3649, 0.1195, 0.675], ["H", "2i", 0.4129, 0.2865, 0.5028], ["H", "2i", 0.5041, 0.7284, 0.9484]], "relaxed_in": "r²SCAN+rVV10", "starting_structure": "a measured one from the Crystallography Open Database"}, "values": {"magnetic_order": "ferromagnetic", "kind_of_order_is_decided_in_this_method": false, "net_moment_μB_per_formula_unit": 1.0, "magnetisation_T": 0.037, "site_moments_μB": {"Cu": 0.62, "N2": 0.05}, "list_of_orders": [{"order": "spins opposed in all of the Cu–Cu pairs at 5.03 Å, none at 6.76 Å and none at 9.78 Å", "energy_meV_per_magnetic_atom": -0.3}, {"order": "spins opposed in all of the Cu–Cu pairs at 5.03 Å, none at 6.76 Å and all at 9.78 Å", "energy_meV_per_magnetic_atom": -0.3}, {"order": "spins opposed in all of the Cu–Cu pairs at 5.03 Å, all at 6.76 Å and all at 9.78 Å", "energy_meV_per_magnetic_atom": -0.2}, {"order": "spins opposed in all of the Cu–Cu pairs at 5.03 Å, all at 6.76 Å and none at 9.78 Å", "energy_meV_per_magnetic_atom": -0.2}, {"order": "parallel spins", "energy_meV_per_magnetic_atom": 0}]}, "ground_state": {"method": "r²SCAN+rVV10", "program": "dft", "energy_above_hull_meV_per_atom": 362}, "notes_on_the_results": {"notes": ["By their coarse meshes of k-points, the list's energies can be several meV off.", "The lowest orders that were compared lie within 1 meV per magnetic atom of each other, so in this method the crystal would order only below about 10 K, if at all, unless other pairs of spins couple more strongly.", "Its volume ends 5% smaller than in the measured structure from which it began. The calculation leaves out thermal and zero-point expansion.", "The magnetic order is undecided, since the lowest states are too close to rank with confidence. One of them has opposed spins and no net moment, and the values are for another.", "No state is clearly lower than this one, of those found from nine collinear starts. The list's distances and energies, per Cu, are from rougher runs with fewer k-points, on the structure relaxed from parallel spins. With the full k-points, and relaxed only where that promised a gain, the best other state lies 0.3 meV per Cu lower. That is so slight that parallel spins are shown by convention. The gap depends on the order: in r²SCAN+rVV10 and on the same k-points, another state, with opposed spins and no net moment, has a gap that is 0.07 eV wider. The list leaves out further states, from 0.0 up."]}}